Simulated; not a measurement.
{"formula": "Sb4(P2Se6)3", "space_group": "P2_1/c", "property": "point defect", "of": {"defect": "F on Se's site", "site": ["Se", "4e", 0.1578, 0.6498, 0.1077]}, "method": {"name": "HSE06 supercell at one k-point, with the atoms held where r²SCAN+rVV10 left them after a search in PBEsol, and corrected for its size", "program": "VASP 6.6.1, with our DFT code for the band gap and the permittivities, and pydefect 0.10.1 for the correction", "known_error": "Twenty donors' levels were 0.13 eV from measured ones on average, but the eight deeper than 0.1 eV were 0.3 off and the worst 1.2."}, "notes": ["Only the nearest neighbours are listed, so longer bonds may be left out.", "The remaining notes are on the crystal's structure and ground state.", "The gap in r²SCAN+rVV10 is typically 20 to 30% too narrow, by our tests."], "structure": {"cell": {"a": 9.553, "b": 7.49, "c": 22.884, "beta": 113.64}, "sites": [["Sb", "4e", 0.0531, 0.0906, 0.343], ["Sb", "4e", 0.3896, 0.2129, 0.6422], ["P", "4e", 0.0752, 0.0704, 0.1439], ["P", "4e", 0.2472, 0.6491, 0.6856], ["P", "4e", 0.4229, 0.5477, 0.9513], ["Se", "4e", 0.1255, 0.1526, 0.0608], ["Se", "4e", 0.1483, 0.0537, 0.8811], ["Se", "4e", 0.1491, 0.2258, 0.7176], ["Se", "4e", 0.1578, 0.6498, 0.1077], ["Se", "4e", 0.1985, 0.5766, 0.9575], ["Se", "4e", 0.2242, 0.7487, 0.2698], ["Se", "4e", 0.4327, 0.1423, 0.3829], ["Se", "4e", 0.4739, 0.5356, 0.7025], ["Se", "4e", 0.4823, 0.1834, 0.053]], "relaxed_in": "r²SCAN+rVV10", "starting_structure": "a calculated one from the Materials Project"}, "values": {"host_band_gap_eV": 2.07, "stable_charges": [1, -1], "transition_levels": [{"charges": "+1/-1", "above_valence_band_eV": 1.35, "below_conduction_band_eV": 0.71}]}, "ground_state": {"method": "r²SCAN+rVV10", "program": "our DFT code", "energy_above_hull_meV_per_atom": 0, "magnetic_order": "none"}, "notes_on_the_results": {"notes": ["Charges from +1 to −1 were calculated, in a supercell of 112 atoms whose images lie 12.1 Å apart. There, at one mean-value k-point, away from Γ, VASP relaxed 13 defect structures with PBEsol, and then, with r²SCAN+rVV10, the best at each charge that the defect held. A relaxation stops, often at its first step in the second functional, once it is predicted to gain under 4 meV more in the first or 8 meV in the second, and that gain is counted. One that runs out of steps may have up to 50 meV left. The size correction (after Kumagai and Oba) uses a static permittivity of 13 to 50 by axis. Of three sites it is on the one that is lowest at a charge of +1, by 0.02 and 0.08 eV in PBEsol. Its other charges were started only there, and on another site its levels may differ. Of the nine sites that Se has, only three were calculated.", "VASP then ran HSE06 on four of the defect's structures and on the perfect cell, with the atoms held. Those are the states that were stable in r²SCAN or might become so, and the hybrid hasn't tested any other charge. The valence-band top is the perfect cell's highest level, moved by r²SCAN's step from its k-point to the true top, and the gap of 2.1 eV is HSE06's by our DFT code. These values leave out spin–orbit coupling, which narrows the ground state's gap by 0.04 eV.", "As the Fermi level rises through the gap, the defect's charge goes from +1 to −1. (+1/−1) lies 1.35 eV above the valence-band top and 0.71 eV below the conduction-band bottom. It takes more than one electron at once (negative U), and there the charge 0 lies 0.60 eV higher.", "Counting from the valence-band top, the study from r²SCAN+rVV10's energies, in the same gap, has (+1/−1) at 1.23 eV.", "At a charge of +1, it has 1 P at 1.60 Å, where Se had 1 P at 2.23 Å and 1 Sb at 2.71 Å (of which 1 Sb is now 3.84 Å away), and lies 0.7 Å off the site, and one Sb atom has moved 0.9 Å away from the defect's site. At a charge of −1, it has 1 Sb at 1.95 Å, where Se had 1 P at 2.23 Å and 1 Sb at 2.71 Å (of which 1 Sb is now 4.40 Å away and 1 P is now 3.10 Å away), and lies 1.4 Å off the site, and one Sb atom has moved 0.9 Å away from the defect's site."]}, "run_times": {"this_property": ["Our DFT code, r²SCAN single point, 2 runs (56 atoms): 18 s (9 k-points) and 47 s (32 k-points) on 16 vCPUs (AMD EPYC).", "Our DFT code, r²SCAN single point with band energies, 4 runs (56 atoms): from 33 s (18 k-points, bands at 4 k-points) to 1.9 min (9 k-points, bands at 32 k-points) on 16 vCPUs, summing to 4.7 min.", "Our DFT code, HSE06 single point with band energies (56 atoms, 4 k-points, bands at 3 k-points): 2.7 h on 32 vCPUs (AMD EPYC).", "Our DFT code, r²SCAN DFPT Γ-point phonons, permittivity and Born charges with their ground state (56 atoms, 12 k-points, 24-point k-mesh for the density and further k-points of its own for the field's response): 22 min on 16 vCPUs (AMD EPYC).", "Our DFT code, r²SCAN DFPT Γ-point phonons with their ground state (56 atoms, 40 k-points): 34 min on 16 vCPUs (AMD EPYC).", "pydefect, finite-size charge corrections, 31 runs: 2 to 11 s each on 4 vCPUs, summing to 2.5 min.", "Its runs, timed or not, include those on the perfect crystal, and the semilocal search for the defect's structures."]}}